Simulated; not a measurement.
{"formula": "Sc2FeRh9", "space_group": "P4/mmm", "property": "Bader charges", "method": {"name": "r²SCAN, with Bader's analysis of the density", "program": "our DFT code", "known_error": "In our tests on over 100 crystals, our DFT code's and VASP's mean charges of an element differed by 0.01 e in the median, and by about 0.3 e at most, in perchlorates, where our DFT code's match a calculation with all the electrons."}, "notes": ["Sites are numbered by element in the order of the structure's list, and are given only where an element's atoms differ by 0.05 e or more.", "A Bader charge is not an oxidation state: in a salt it's usually smaller, and in an alloy it also counts how the atoms share the space.", "Our own script averages the atoms' charges, and gives any maximum of the density on a bond between two like atoms of a non-metal or metalloid to those atoms.", "Electrons between the atoms, as in an electride, count as an atom's unless the density has a maximum there.", "The remaining notes are on the crystal's structure and ground state.", "r²SCAN puts the magnetic metals Cr, Fe and Co too low in energy beside many of their compounds, so one that has been made can seem unstable, most of all where that element is among its competing phases.", "r²SCAN can give a metal moments that are too large, or that the real one lacks, and can choose the wrong order."], "values": {"mean_charges_e": {"Sc": 1.61, "Fe": 0.8, "Rh": -0.45}, "charges_of_unlike_sites_e": {"Rh1": -0.24, "Rh2": -0.52, "Rh3": -0.56, "Rh4": -0.4}, "mean_basin_volumes_Å3": {"Sc": 9.2, "Fe": 9.9, "Rh": 16.0}}, "structure": {"cell": {"a": 3.851, "c": 11.616}, "sites": [["Sc", "2g", 0, 0, 0.3309], ["Fe", "1a", 0, 0, 0], ["Rh", "1c", 0.5, 0.5, 0], ["Rh", "2e", 0, 0.5, 0.5], ["Rh", "2h", 0.5, 0.5, 0.3299], ["Rh", "4i", 0, 0.5, 0.1571]], "relaxed_in": "r²SCAN", "starting_structure": "a calculated one from the Alexandria database"}, "ground_state": {"method": "r²SCAN", "program": "our DFT code", "energy_above_hull_meV_per_atom": 25, "magnetic_order": "ferromagnetic"}, "run_times": {"this_property": ["Our DFT code, r²SCAN single point with Bader charges (12 atoms, 800 k-points, spin-polarised): 37 s on 16 vCPUs (AMD EPYC)."]}}